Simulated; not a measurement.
{"formula": "GaSi3C3N", "space_group": "Pm", "property": "spontaneous polarisation and its reversal", "method": {"name": "r²SCAN, with a search for a non-polar structure from which the Berry phase could be followed, at 0 K", "program": "The DFT code, with our own scripts for that search", "known_error": "In our tests on eight crystals a second program repeated the reference's energy within about 4 meV per atom, but those references all had sound paths to their crystals, and lay less than 200 meV per atom above them."}, "notes": ["The reference was relaxed with its symmetry held, and is given with its own axes, origin and order of sites.", "The search went on to far references, which take a large shear, or a shift of over 1.2 Å for some atom or 0.56 Å as a root mean square.", "Of four far references that were found, DFT was given only the one that a learned potential, PET-OMat, chose after relaxing each itself. No value here is the potential's.", "References were sought only in the crystal's primitive cell. An antipolar order that needs a larger cell wasn't tried, and could lie far lower, even below the crystal.", "The remaining notes are on the crystal's structure and ground state.", "The gap in r²SCAN is typically 20 to 30% too narrow, by our tests."], "caution": "Some of these results are doubtful; see the notes after them.", "structure": {"cell": {"a": 5.072, "b": 3.092, "c": 5.364, "beta": 90.24}, "sites": [["Ga", "1a", 0, 0, 0], ["Si", "1a", 0.4933, 0, 0.6675], ["Si", "1b", 0.5005, 0.5, 0.1738], ["Si", "1b", 0.9893, 0.5, 0.5014], ["C", "1a", 0.3956, 0, 0.0061], ["C", "1a", 0.8629, 0, 0.652], ["C", "1b", 0.3637, 0.5, 0.5009], ["N", "1b", 0.8582, 0.5, 0.1903]], "relaxed_in": "r²SCAN", "starting_structure": "a calculated one from the Alexandria database"}, "values": {"spontaneous_polarisation_μC_per_cm2": null, "switching_barrier_upper_bound_meV_per_atom": null, "polar_well_depth_upper_bound_meV_per_atom": null, "ideal_switching_field_upper_bound_MV_per_cm": null, "reference_energy_above_the_crystal_meV_per_atom": 876, "reference_structure": {"space_group": "P4/mmm", "cell": {"a": 4.099, "c": 4.089}, "sites": [["Ga", "1a", 0, 0, 0], ["Si", "1c", 0.5, 0.5, 0], ["Si", "2e", 0, 0.5, 0.5], ["C", "1d", 0.5, 0.5, 0.5], ["C", "2f", 0, 0.5, 0], ["N", "1b", 0, 0, 0.5]]}}, "ground_state": {"method": "r²SCAN", "program": "dft", "energy_above_hull_meV_per_atom": 43, "magnetic_order": "none"}, "notes_on_the_results": {"notes": ["No polarisation or barrier is given. The reference is a non-polar structure halfway to the reversed crystal, but it has no gap, or one under 0.15 eV, in r²SCAN (whose gaps are usually too narrow). Each atom is taken straight to a nearby place of its kind in the reversed copy, so routes on which a group turns far, and most on which layers slide, aren't tried.", "The reference lies so high that it says little of how firmly the crystal is polar, and no depth is given for the polar well.", "A far one, in space group P2/m, lies 1259 meV per atom above the crystal. It gives no polarisation, since it has no gap, or one under 0.15 eV, in r²SCAN (whose gaps are usually too narrow)."]}, "run_times": {"this_property": ["r²SCAN relaxation, 3 runs (8 atoms): from 14 s (588 k-points, 7 steps) to 34 s (108 k-points, 17 steps) on 4 vCPUs (Intel Xeon), summing to 72 s.", "r²SCAN relaxation, 3 runs (8 atoms): from 6 s (1,296 k-points, 5 steps) to 16 s (360 k-points, 6 steps) on 16 vCPUs, summing to 33 s.", "r²SCAN single point (8 atoms, 1,296 k-points): 11 s on 4 vCPUs (Intel Xeon).", "The learned potential PET-OMat, screening of polarisation-switching paths (8 atoms, 4 paths): 25 s on 4 vCPUs (Intel Xeon).", "Together these used 16 vCPU-minutes."]}}